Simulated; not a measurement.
{"formula": "Y2ZrTe4", "space_group": "C2/m", "property": "optical response and colour of a metal", "method": {"name": "r²SCAN+rVV10", "program": "dft", "known_error": "In our tests on 21 metals, its reflectance near 633 nm missed the measured one by 4 percentage points in the median, but by 19 to 28 in copper, TiN and AuAl₂, and in an earlier test by 38 in VN."}, "notes": ["The spectrum is that of independent particles, without local fields or spin–orbit coupling. The free electrons' damping isn't calculated, but taken as 0.1 eV. The transitions between bands are smeared by 0.1 eV, and their lifetimes, which would smooth peaks and dips, are left out.", "A reflectance is a flat surface's at normal incidence, and the colour is that of its mirror reflection in daylight. They and ε are means over polarisations. The film is free-standing and has that mean ε, and the sunlight is AM1.5G. The sphere is far smaller than the wavelength, and a value for a range is a mean over photon energy. The dip is the lowest clear local minimum from 390 to 750 nm, and its place is only rough."], "structure": {"cell": {"a": 15.492, "b": 4.261, "c": 7.518, "beta": 118.75}, "sites": [["Y", "4i", 0.2516, 0, 0.2361], ["Zr", "2a", 0, 0, 0], ["Te", "4i", 0.1126, 0, 0.7804], ["Te", "4i", 0.3798, 0, 0.7108]], "relaxed_in": "r²SCAN+rVV10", "starting_structure": "a calculated one from the Alexandria database"}, "values": {"unscreened_plasma_energy_of_free_electrons_eV": null, "polarisation_of_plasmon_and_onset": "none, as they are those of the mean ε", "lowest_plasmon_eV": null, "interband_onset_eV": null, "reflectance_percent": {"450 nm": 33, "550 nm": 30, "633 nm": 33, "650 nm": 33}, "permittivity_at_633_nm": {"ε1": 7.3, "ε2": 8.0}, "dip_in_reflectance": {"wavelength_nm": 540, "reflectance_percent": 30}, "interband_ε2": {"0.5 eV": 20, "0.75 eV": 18, "1 eV": 14, "1.25 eV": 8.4, "1.5 eV": 6.2, "2 eV": 7.9, "3 eV": 8.3, "5 eV": 7.9}, "colour_CIELAB": {"L*": 62, "a*": 3, "b*": -3, "C*": 4}, "sunlight_absorbed_by_an_opaque_piece_percent": 65, "daylight_through_a_10_nm_film_percent": 49, "width_of_hyperbolic_range_eV": 0.0, "absorption_of_a_small_sphere_in_water_um2_per_um3": {"400 to 700 nm": 11, "700 to 1350 nm": 6.7}, "mean_interband_ε2_from_800_to_2500_nm": 13}, "ground_state": {"method": "r²SCAN+rVV10", "program": "dft", "energy_above_hull_meV_per_atom": 80, "magnetic_order": "none"}, "notes_on_the_results": {"notes": ["In this method it is a semimetal, whose few free carriers depend on how the Fermi level is smeared. Their plasma energy comes out about 1.2 eV (1.4 nearly perpendicular to the bc plane, 1.2 along b and 1.1 at 8° from c), which is too rough to count as a value, and the plasmon gets none either.", "Up to 8 eV, the mean ε₂ of the transitions between bands has local peaks of 22 at 0.6 eV, 10 at 3.2 eV and 9.4 at 5.8 eV. It is already over 1 at 0.3 eV, the lowest energy that is looked at, so no onset is given.", "At 633 nm, depending on the polarisation, the reflectance runs from 28 to 36%, a contrast of 8 points.", "Between 0.5 and 5 eV, a small sphere of it in water absorbs with its most prominent peak at 1.33 eV, where its cross-section for each volume is 8.3 μm² per μm³ and ε is 1.6 + 6.0i for the polarisation that absorbs most. By 5 eV that cross-section has risen further, to 36. The sphere's plasmon needs ε₁ near −3.5 and a small ε₂.", "From 5.79 eV to 6.34 eV, ε₁ is negative for one polarisation and positive for another, and that is the widest of several such stretches. But to count as hyperbolic it has to be larger in size than ε₂ in both, and no such range is 0.05 eV wide. Within that stretch it comes nearest at 6.08 eV, where ε is −1.3 + 7.6i at 18° from a and 2.0 + 8.9i at 11° from c."]}, "run_times": {"this_property": ["r²SCAN+rVV10 single point with independent-particle optics (7 atoms, 288 k-points, 144-point k-mesh for the optics, 124 bands, k·p interpolation between the k-points): 35 s on 16 vCPUs (Intel Xeon)."]}}